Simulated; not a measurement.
{"formula": "CaMg4Sn2", "space_group": "P4_2/mnm", "property": "plasma frequency and Fermi velocity", "method": {"name": "r²SCAN", "program": "The DFT code and BoltzTraP2 26.3.1", "known_error": "In our tests on 28 metals, its plasma frequencies missed the measured ones by 13% in the median and were mostly too high, most of all in the magnets Fe and FeSn, at 1.7 and 2.6 times the measured."}, "notes": ["BoltzTraP2 interpolated the bands from 1008 irreducible k-points. The sums over the Fermi surface are at 300 K, without spin–orbit coupling. The plasma frequency is Drude's, unscreened. All electrons are taken to have one mean free path λ, which isn't calculated. Correlations that make electrons heavier are left out."], "structure": {"cell": {"a": 8.817, "c": 4.558}, "sites": [["Ca", "2a", 0, 0, 0], ["Mg", "8i", 0.1552, 0.5924, 0], ["Sn", "4f", 0.2924, 0.2924, 0]], "relaxed_in": "r²SCAN", "starting_structure": "a calculated one from the Alexandria database"}, "values": {"plasma_frequency_eV": 2.85, "rms_fermi_velocity_1e5_m_per_s": 4.49, "resistivity_times_mean_free_path_1e-16_ohm_m2": 29.9, "lowest_plasma_frequency_eV": 2.53, "highest_plasma_frequency_eV": 3.0, "resistivity_times_mean_free_path_along_best_axis_1e-16_ohm_m2": 28.6, "resistivity_times_mean_free_path_along_worst_axis_1e-16_ohm_m2": 32.7}, "ground_state": {"method": "r²SCAN", "program": "dft", "energy_above_hull_meV_per_atom": 54, "magnetic_order": "none"}, "notes_on_the_results": {"notes": ["The plasma frequency is 3.00 eV in the ab plane and 2.53 along c, with a root mean square of 2.85. On their own k-mesh, these sums have 0.39 states per eV and atom at the Fermi level.", "The resistivity times λ is 28.6 × 10⁻¹⁶ Ω m² in the ab plane and 32.7 along c, with a harmonic mean of 29.9."]}, "run_times": {"this_property": ["r²SCAN single point with band energies, 9 runs (14 atoms, 160 k-points): from 10 s (bands at 36 k-points) to 49 s (bands at 1,008 k-points) on 16 vCPUs (AMD EPYC), summing to 3.2 min.", "BoltzTraP2, band interpolation and Boltzmann transport, 5 runs (14 atoms, 6 bands): from 6 s (165 irreducible k-points) to 12 s (1,008 irreducible k-points) on 4 vCPUs (AMD EPYC), summing to 40 s.", "Together these used 54 vCPU-minutes."]}}